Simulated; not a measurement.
{"formula": "Ti2TaV2B6", "space_group": "Cmmm", "property": "plasma frequency and Fermi velocity", "method": {"name": "r²SCAN", "program": "The DFT code and BoltzTraP2 26.3.1", "known_error": "In our tests on 28 metals, its plasma frequencies missed the measured ones by 13% in the median and were mostly too high, most of all in the magnets Fe and FeSn, at 1.7 and 2.6 times the measured."}, "notes": ["BoltzTraP2 interpolated the bands from 872 irreducible k-points. The sums over the Fermi surface are at 300 K, without spin–orbit coupling. The plasma frequency is Drude's, unscreened. All electrons are taken to have one mean free path λ, which isn't calculated. Correlations that make electrons heavier are left out."], "values": {"plasma_frequency_eV": 3.28, "rms_fermi_velocity_1e5_m_per_s": 4.13, "resistivity_times_mean_free_path_1e-16_ohm_m2": 20.0, "lowest_plasma_frequency_eV": 2.85, "highest_plasma_frequency_eV": 3.84, "resistivity_times_mean_free_path_along_best_axis_1e-16_ohm_m2": 15.2, "resistivity_times_mean_free_path_along_worst_axis_1e-16_ohm_m2": 26.7}, "structure": {"cell": {"a": 3.029, "b": 21.806, "c": 3.181}, "sites": [["Ti", "4i", 0, 0.3814, 0], ["Ta", "2a", 0, 0, 0], ["V", "4j", 0, 0.197, 0.5], ["B", "4i", 0, 0.2725, 0], ["B", "4j", 0, 0.0854, 0.5], ["B", "4j", 0, 0.4578, 0.5]], "relaxed_in": "r²SCAN", "starting_structure": "a calculated one from the Open Quantum Materials Database"}, "ground_state": {"method": "r²SCAN", "program": "dft", "energy_above_hull_meV_per_atom": 57, "magnetic_order": "none"}, "notes_on_the_results": {"notes": ["The plasma frequency is 3.84 eV along a, 3.08 along c and 2.85 along b, with a root mean square of 3.28. On their own k-mesh, these sums have 0.23 states per eV and atom at the Fermi level.", "The resistivity times λ is 15.2 × 10⁻¹⁶ Ω m² along a, 21.3 along c and 26.7 along b, with a harmonic mean of 20.0."]}, "run_times": {"this_property": ["r²SCAN single point with band energies, 5 runs (11 atoms, 540 k-points): from 8 s (bands at 144 k-points) to 15 s (bands at 872 k-points) on 16 vCPUs (AMD EPYC), summing to 50 s.", "BoltzTraP2, band interpolation and Boltzmann transport, 3 runs (11 atoms, 6 bands): from 3 s (144 irreducible k-points) to 8 s (872 irreducible k-points) on 4 vCPUs (AMD EPYC), summing to 15 s.", "Together these used 14 vCPU-minutes."]}}